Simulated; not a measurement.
{"series": "Sb in place of Se at the dislocations of ZnSe", "what_changes": "the dislocation", "about": "These values are gathered from the members' own records, and the series may have further members that aren't given here. A pair of members is compared in the methods that have both. The methods disagree on it if two put it in opposite orders, each by more than any stated margin, and it's otherwise too close to tell if one is within that margin. Signs are counted likewise. A percentage is null where the mean size is within the margin. Agreement between methods doesn't show that they're right.", "quantities": [{"quantity": "the binding energy at the best place found, with the Fermi level at mid-gap unless a note says otherwise, in eV (positive for attraction)", "methods_and_checks": ["Plane-wave PAW DFT, on periodic arrays of dislocations 1 to 4 nm apart. r²SCAN relaxed the structures, and the other methods are single points. This kind of calculation missed its small check against measurements. In Si, r²SCAN binds neutral O 44% and neutral B 90% more strongly than measured, and neutral Au 53% more weakly, though measurements average over sites. A weaker check of sites, mostly against images of nitride alloys, passed with 9 of 10: in eight cases in GaN, AlN and diamond (four from one experiment) r²SCAN puts the solute on the observed side of the core, as its size alone would, and in GaN it picks the dislocation that gathers more Al, but not the one that gathers more Mg. Binding energies in other hosts, and the charge levels, are unchecked."], "members": [{"member": "30° Shockley partial (Se core)", "note": "Its charge is +1 at the core and −1 in the perfect crystal. Its record lists doubts.", "r²SCAN": 1.34, "HSE06": 1.69, "dielectric-dependent r²SCAN hybrid": 1.5}, {"member": "30° Shockley partial (Zn core)", "note": "Its charge is −1 at the core and −1 in the perfect crystal. Its record lists doubts."}, {"member": "perfect screw dislocation (glide set)", "note": "Its charge is +1 at the core and −1 in the perfect crystal.", "r²SCAN": 0.64, "dielectric-dependent r²SCAN hybrid": 0.76}]}]}